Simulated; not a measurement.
{"formula": "ZnAu2GeTe4", "space_group": "I-42m", "property": "phonon spectrum", "method": {"name": "harmonic phonons by finite displacements in r²SCAN+rVV10", "program": "Our DFT code for the forces and phonopy 4.13 for the interpolation, with our own scripts for the force constants and sums", "known_error": "In our tests of r²SCAN, 11 of 136 crystals with a measured structure had an imaginary mode, and in 7 crystals whose lowest mode was at 20i to 73i cm⁻¹, VASP's lay within 9 cm⁻¹ of it."}, "notes": ["The force constants are from frozen waves at 4 distinct wavevectors, on a superlattice that is at least 12 Å across. The softest waves were calculated again with more k-points.", "The electrons are smeared by 0.15 eV, which weakens any anomaly that comes from the Fermi surface.", "The zone's boundary is listed only where a wave doubles the cell.", "In a metal an imaginary mode can depend on the functional: in our test on a compound without moments, one of about 70i cm⁻¹ in r²SCAN was a real 75 in PBEsol.", "The k-points can move a metal's low modes far: in our tests a denser mesh raised one by half in one metal, and made a large imaginary one real in another.", "The dispersion's lines are in the reciprocal axes of the conventional cell, and run from Γ up to the wave that doubles the primitive cell. A point with * is interpolated, which is least sure for the lowest branches, and can make a real mode imaginary.", "A negative frequency is an imaginary one.", "Wavevectors q are in the reciprocal axes of the conventional cell.", "The values leave out spin–orbit coupling."], "caution": "Some of these results are doubtful; see the notes after them.", "structure": {"cell": {"a": 6.155, "c": 12.488}, "sites": [["Zn", "2a", 0, 0, 0], ["Au", "4d", 0, 0.5, 0.25], ["Ge", "2b", 0, 0, 0.5], ["Te", "8i", 0.2488, 0.2488, 0.3772]], "relaxed_in": "r²SCAN+rVV10", "starting_structure": "a calculated one from the Open Quantum Materials Database"}, "values": {"has_imaginary_modes": true, "most_imaginary_frequency_cm-1": -12, "most_imaginary_at": "q = (0, 0, 1)", "highest_frequency_cm-1": 216, "optical_frequencies_at_gamma_cm-1": [17, 17, 21, 44, 44, 68, 96, 113, 113, 117, 131, 131, 143, 144, 161, 161, 164, 169, 196, 196, 213], "frequencies_at_zone_boundary_cm-1": {"q = (0, 0, 1)": [-12, 17, 17, 36, 36, 46, 46, 54, 62, 91, 112, 112, 127, 133, 133, 137, 155, 157, 161, 161, 165, 204, 204, 216], "q = (1/2, 1/2, 0)": [12, 13, 24, 29, 34, 38, 44, 49, 83, 99, 104, 104, 124, 131, 135, 143, 152, 157, 160, 161, 175, 198, 203, 210], "q = (1/2, 0, 1/2)": [20, 21, 31, 32, 39, 42, 62, 62, 80, 88, 102, 103, 128, 131, 141, 143, 149, 150, 163, 165, 166, 199, 202, 205]}, "dispersion_cm-1": {"(ζ, 0, 0)": {"ζ = 0": [0, 0, 0, 17, 17, 21, 45, 45, 68, 96, 113, 113, 117, 131, 131, 143, 144, 161, 161, 164, 169, 196, 196, 213], "ζ = 1/4*": [15, 21, 22, 26, 37, 43, 44, 45, 67, 98, 100, 111, 126, 136, 137, 138, 142, 160, 162, 164, 167, 198, 199, 207], "ζ = 1/2*": [18, 23, 31, 35, 36, 42, 61, 62, 80, 88, 102, 103, 128, 131, 139, 146, 147, 151, 163, 165, 167, 199, 202, 204], "ζ = 3/4*": [7, 21, 23, 38, 38, 45, 53, 60, 70, 93, 105, 110, 126, 133, 135, 139, 153, 154, 162, 164, 165, 202, 205, 210], "ζ = 1": [-12, 17, 17, 36, 36, 46, 46, 54, 62, 91, 112, 112, 127, 133, 133, 137, 155, 157, 161, 161, 165, 204, 204, 216]}, "(ζ, ζ, 0)": {"ζ = 0": [0, 0, 0, 17, 17, 21, 45, 45, 68, 96, 113, 113, 117, 131, 131, 143, 144, 161, 161, 164, 169, 196, 196, 213], "ζ = 1/8*": [12, 15, 22, 22, 25, 36, 42, 45, 67, 97, 104, 112, 124, 132, 136, 140, 142, 161, 162, 163, 168, 197, 198, 210], "ζ = 1/4*": [15, 21, 28, 33, 35, 38, 42, 59, 69, 92, 100, 109, 130, 134, 135, 139, 145, 159, 161, 166, 168, 199, 200, 206], "ζ = 3/8*": [14, 17, 28, 32, 36, 42, 43, 48, 83, 90, 103, 106, 126, 133, 135, 140, 151, 157, 161, 162, 172, 198, 202, 208], "ζ = 1/2": [12, 13, 24, 29, 34, 38, 44, 49, 83, 99, 104, 104, 124, 131, 135, 143, 152, 157, 160, 161, 175, 198, 203, 210]}, "(0, 0, ζ)": {"ζ = 0": [0, 0, 0, 17, 17, 21, 45, 45, 68, 96, 113, 113, 117, 131, 131, 143, 144, 161, 161, 164, 169, 196, 196, 213], "ζ = 1/4*": [9, 9, 19, 21, 22, 22, 44, 44, 66, 96, 113, 113, 119, 131, 131, 143, 144, 161, 161, 163, 169, 197, 197, 214], "ζ = 1/2*": [12, 14, 14, 32, 32, 40, 42, 42, 61, 95, 113, 113, 123, 132, 132, 140, 148, 161, 161, 162, 167, 200, 200, 215], "ζ = 3/4*": [-8, 16, 16, 36, 36, 44, 44, 55, 57, 93, 112, 112, 126, 132, 132, 137, 152, 160, 161, 161, 166, 203, 203, 216], "ζ = 1": [-12, 17, 17, 36, 36, 46, 46, 54, 62, 91, 112, 112, 127, 133, 133, 137, 155, 157, 161, 161, 165, 204, 204, 216]}}, "density_of_states": {"bin_width_cm-1": 20, "percent_of_modes": [7, 14, 10, 4, 7, 7, 14, 10, 13, 3, 9], "percent_imaginary": 0.1}, "mean_frequency_cm-1": null, "zero_point_energy_meV_per_atom": null, "vibrational_entropy_J_per_K_mol_atoms": null, "isochoric_heat_capacity_J_per_K_mol_atoms": null}, "ground_state": {"method": "r²SCAN+rVV10", "program": "our DFT code", "energy_above_hull_meV_per_atom": 99, "magnetic_order": "none"}, "notes_on_the_results": {"notes": ["There are imaginary modes at 1 of the 4 wavevectors that were calculated. The lowest calculated mode is 12i cm⁻¹ at the zone-boundary point q = (0, 0, 1). It has 77% of its kinetic energy on Au and 23% on Te. Au moves furthest. So the crystal, as calculated, would probably distort at 0 K, unless zero-point motion prevents it. Heat can make such a structure stable, which harmonic phonons can't show.", "The sums over the modes don't count as values, since they need every mode to be real. With every imaginary mode, which is 0.1% of all, taken as a real one of the same size, the sums over the zone give a mean frequency of 108 cm⁻¹, a zero-point energy of 20.1 meV per atom, and at 298 K an entropy of 47.7 and a heat capacity of 24.2 J/(K·mol of atoms). The lowest gap in the spectrum runs from 175 to 196 cm⁻¹.", "It's calculated as a metal, without LO–TO splitting, so if the real crystal has a gap, the top of each band of modes may be too low."]}, "run_times": {"this_property": ["Our DFT code, r²SCAN+rVV10 single point (8 atoms, 8×8×8 k-mesh): 63 s on 4 vCPUs (Intel Xeon).", "Our DFT code, r²SCAN+rVV10 single point, 47 runs: from 20 s (8 atoms, 8×8×8 k-mesh) to 6.2 min (16 atoms, 512 k-points) on 16 vCPUs, summing to 85 min.", "phonopy, phonon spectrum and thermal properties from given force constants (8 atoms): 2 s on 4 vCPUs (AMD EPYC).", "phonopy, phonon density of states from given force constants (8 atoms): 1 s on 4 vCPUs (Intel Xeon).", "phonopy, phonon dispersion from given force constants (8 atoms): 1 s on 4 vCPUs (Intel Xeon).", "Together these used 23 vCPU-hours."]}}